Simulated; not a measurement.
{"formula": "Cu3VTe2S2", "space_group": "Cmm2", "property": "refractive index and optical absorption", "method": {"name": "r²SCAN by independent particles, moved to HSE06's gap, without excitons, local fields, phonons or spin–orbit coupling", "program": "dft", "known_error": "In our tests on 54 crystals with direct gaps over 1.2 eV, it missed the refractive index measured below the gap by 3% on average, while Abbe numbers were about a quarter too high, and absorption near the edge was often only half the measured."}, "notes": ["If p, d or f levels of Te form a band edge, spin–orbit coupling mixes them, which can brighten a weak or forbidden transition, though not one that parity forbids, and can shrink the spread between polarisations.", "The onsets share the error of HSE06's gap. In our tests on nine compounds of Cu with an early transition metal, HSE06 was usually too wide, by 0.3 eV on average, and in two such oxides of Ag it was within 0.25.", "Coordinates of k are in the reciprocal axes of the conventional cell.", "The remaining notes are on the crystal's structure and ground state.", "r²SCAN puts Cu's and Ag's filled d levels too high, so such a compound's gap is typically 0.6 to 1.1 eV too narrow, and can close."], "values": {"refractive_index_at_long_wavelengths": 3.04, "electronic_permittivity": 9.27, "refractive_index_at_589_nm": 4.49, "refractive_index_at_589_nm_by_polarisation": {"along a": 4.84, "along b": 4.2, "along c": 4.46}, "birefringence_at_long_wavelengths": 0.281, "birefringence_at_589_nm": 0.642, "abbe_number": null, "onset_of_direct_absorption_at_1_per_μm_eV": 1.79, "onset_above_band_gap_eV": 0.51, "onset_of_direct_absorption_at_10_per_μm_eV": 2.03, "direct_absorption_at_589_nm_per_μm": 20, "efficiency_of_an_ideal_solar_cell_0.5_μm_thick_by_direct_absorption_percent": 18.2}, "structure": {"cell": {"a": 7.799, "b": 8.202, "c": 5.62}, "sites": [["Cu", "2a", 0, 0, 0], ["Cu", "4c", 0.25, 0.25, 0.4624], ["V", "2a", 0, 0, 0.4808], ["Te", "4d", 0.2679, 0, 0.7401], ["S", "4e", 0, 0.2193, 0.2539]], "relaxed_in": "r²SCAN", "starting_structure": "a calculated one, made by putting other elements into a structure from the Materials Project or the Crystallography Open Database and relaxing it with the learned potential PET-OMat"}, "ground_state": {"method": "r²SCAN", "program": "dft", "energy_above_hull_meV_per_atom": 5, "magnetic_order": "none"}, "notes_on_the_results": {"notes": ["Every transition is moved up by 0.48 eV, which makes the least direct gap 1.59 eV, as in HSE06. The band gap in HSE06 is 1.28 eV, and without phonons nothing is absorbed between the two.", "The transition across r²SCAN's least direct gap, at a point near k = (0, 1, 0.08), is forbidden or nearly so: its Kane energy 2|p|²/m is under 0.01 eV. No transition at that point up to 3.0 eV higher has a mean Kane energy of 1 eV.", "Some polarisation reaches 1 per μm at 1.77 eV, and at 1.93 eV all of them do, a spread of 0.16 eV. By axis, it is first reached at 1.77 eV along a, 1.82 eV along b and 1.93 eV along c.", "Up to 9 eV, the mean ε₂, smoothed, has peaks of 11 at 2.3 eV, 11 at 2.9 eV and 6.5 at 5.6 eV.", "Light of 589 nm lies above the direct gap, so the index there is the real part of a complex one, which we haven't tested and which can change fast with the wavelength. The mean index doesn't rise from 656 nm to 486, where it is 3.95 and 3.39, so it has no Abbe number.", "Sunlight (AM1.5G) offers 36.5 mA/cm² above the band gap of 1.28 eV, of which a film 500 nm thick on a mirror, with no reflection at its front, absorbs 20.5 by direct transitions. With only the radiative loss of a perfect absorber with that gap, a film's efficiency would be 18.2%. With so indirect a gap a real film also absorbs with a phonon's help, as silicon does, and could be far more efficient.", "Spin–orbit coupling, which is left out, narrows the band gap by 0.08 eV, but hardly changes the least direct one."]}, "run_times": {"this_property": ["HSE06 single point with band energies (8 atoms, 108 k-points, bands at 5 k-points): 43 s on 16 vCPUs (AMD EPYC).", "r²SCAN single point with independent-particle optics, 2 runs (8 atoms, 200 k-points): 36 s (1 k-point for the optics, 18 empty bands) and 4.3 min (40 empty bands) on 4 vCPUs (AMD EPYC).", "Together these used 31 vCPU-minutes."]}}